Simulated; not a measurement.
{"property": "how strain changes a hop's barrier", "host": "3C-SiC", "formula": "SiC", "defect": "an interstitial Cu", "symbol": "Cu_i", "method": "Plane-wave PAW DFT, in a supercell of 256 sites with one k-point away from Γ, Gaussian smearing of 0.01 eV and no symmetry, at 0 K and without vibrations, dispersion or spin–orbit coupling. The starts are the lowest form and the highest saddle of the lowest path for long-range travel that a search with elastic bands had found in r²SCAN, without strain and with an older build. r²SCAN relaxed the atoms to 0.005 eV/Å without strain, and to 0.01 at each strain of the series. The saddle, to twice those forces, came from a minimum-mode search that tested its curvature and order once but not its ends, and was mostly followed by relaxations across that mode and our own Newton steps along it. HSE06 and PBEsol each moved the atoms again, without strain. Each method has its own lattice and elastic constants, and its cutoff's middle is 450 eV in r²SCAN, 390 eV in HSE06 and 390 eV in PBEsol. Each relaxed cell was searched for lower electronic states. A strained one starts from the unstrained structure and magnetic order, so another form may come lower under strain. Dipoles come from the stress less the perfect supercell's, averaged over the defect's own symmetry. Charged formation energies have Kumagai and Oba's correction, with r²SCAN's static permittivity and its slope in the strain. Their dipoles take the band edge's own slope, in place of the program's estimated offset. A barrier is a plain difference of energies.", "known_error": "This kind missed its check against measurements. The main methods missed five measured migration volumes, all small, by 93% of their mean size on average. Only one was in a host with a gap, germanium, where r²SCAN has the right sign but over twice the size. No saddle's anisotropy was checked. A migration volume can depend on the supercell's size, mostly in oxides and Ge. In r²SCAN a larger supercell changed 13 of 77 migration volumes by over 10% and 0.5 Å³, with a median of 19% among those. Ten of them were among the 32 in oxides, and two among the five in Ge.", "definitions": "Strain and stress are positive in tension. The conventional cell's a lies along x and its b in the plane of x and y, and tensors are listed as xx, yy, zz, yz, xz and xy. The elastic dipole is minus the formation energy's slope in the strain, with the atoms' chemical potentials fixed. The relaxation volume is that energy's slope in the pressure, where 1 Å³ is 6.24 meV/GPa. It's the crystal's change of volume at a fixed number of sites. An atom's listed neighbours are only its nearest, and may leave out bonds that are over about a tenth longer. A charged defect's values depend on where its electrons go, and have the Fermi level tied to the valence band's top unless they name the conduction band. Where a strain splits either edge, dipoles and slopes take its mean. The barrier is the saddle's energy over the lowest form's, which needn't lie beside it, and leaves out the defect's formation. The migration dipole is the saddle's less the mean over the lowest form's orientations, and a positive migration volume means that pressure raises the barrier. Under biaxial strain the crystal is a film on the named plane with a free face, and under uniaxial stress a bar along the named direction with free sides, both by linear elasticity. Slopes are for the printed orientation under each equivalent plane or direction. The series takes at each sign the one that lowers the energy most, as if the defect could turn, and does so for the form and the saddle separately, so it gives the easiest copy of this hop, which needn't be enough for long-range travel. The barrier's slopes hold only while a strain splits the lowest form's orientations by less than kT.", "notes": ["This charge needn't be the stable one at a given Fermi level."], "host_crystal": {"space_group": "F-43m", "a_b_c_Å": {"r²SCAN": [4.357, 4.357, 4.357], "HSE06": [4.349, 4.349, 4.349], "PBEsol": [4.356, 4.356, 4.356]}, "volume_per_atom_Å3": {"r²SCAN": 10.34, "HSE06": 10.28, "PBEsol": 10.33}, "bulk_modulus_GPa": {"r²SCAN": 226, "HSE06": 232, "PBEsol": 221}, "elastic_constants_in_r²SCAN_GPa": {"C11": 413, "C12": 133, "C44": 260}, "band_gap_eV": {"r²SCAN": 1.72, "HSE06": 2.22, "PBEsol": 1.24}, "gap_under_pressure_meV_per_GPa": {"r²SCAN": -2.8, "HSE06": -2.6, "PBEsol": -4.0}}, "lowest_form": {"charge": 1, "net_spin_μB": 0, "structure_in_r²SCAN": {"point_group_within_0.04_Å": "-43m", "in_words": "One Cu lies between the sites, with 4 C at 1.97 Å and 6 Si at 2.30 Å.", "nearest_atoms_Å": ["Cu 0.00 0.00 0.00", "C -1.14 -1.14 -1.14", "C 1.14 1.14 -1.14", "C 1.14 -1.14 1.14", "C -1.14 1.14 1.14", "Si 0.00 0.00 2.30", "Si 0.00 0.00 -2.30", "Si 0.00 -2.30 0.00", "Si 2.30 0.00 0.00", "Si -2.30 0.00 0.00", "Si 0.00 2.30 0.00"]}, "Bader_charges_and_volumes_in_r²SCAN": "Cu +0.33 e and 8.7 Å³; the perfect host's C -2.89 e and 16.4 Å³; the perfect host's Si +2.89 e and 4.2 Å³", "elastic_dipole_eV": {"r²SCAN": [14.4, 14.4, 14.4, 0.0, 0.0, 0.0], "HSE06": [14.6, 14.6, 14.6, 0.0, 0.0, 0.0], "PBEsol": [14.0, 14.0, 14.0, 0.0, 0.0, 0.0]}, "relaxation_volume_Å3": {"r²SCAN": 10.2, "HSE06": 10.1, "PBEsol": 10.1}, "relaxation_volume_with_the_Fermi_level_at_the_conduction_band_Å3": {"r²SCAN": 9.8, "HSE06": 9.7, "PBEsol": 9.5}}, "saddle": {"charge": 1, "net_spin_μB": 0, "structure_in_r²SCAN": {"point_group_within_0.04_Å": "3m", "in_words": "One Cu lies between the sites, with 3 C at 2.02 Å, 3 Si at 2.04 Å and 1 Si at 2.37 Å.", "nearest_atoms_Å": ["Cu 0.00 0.00 0.00", "C -0.27 -1.98 -0.27", "C 1.98 0.27 -0.27", "C -0.27 0.27 1.98", "Si 0.94 -0.94 -1.56", "Si -1.56 -0.94 0.94", "Si 0.94 1.56 0.94", "Si -1.37 1.37 -1.37"]}, "Bader_charges_and_volumes_in_r²SCAN": "Cu +0.06 e and 9.0 Å³", "elastic_dipole_eV": {"r²SCAN": [17.1, 17.1, 17.1, 3.5, -3.5, 3.5], "HSE06": [17.3, 17.3, 17.3, 3.8, -3.8, 3.8], "PBEsol": [16.4, 16.4, 16.4, 3.3, -3.3, 3.3]}, "relaxation_volume_Å3": {"r²SCAN": 12.1, "HSE06": 12.0, "PBEsol": 11.9}, "relaxation_volume_with_the_Fermi_level_at_the_conduction_band_Å3": {"r²SCAN": 11.7, "HSE06": 11.5, "PBEsol": 11.2}}, "hop": {"largest_moves_between_its_ends": "Cu by (-1.1, 1.1, -1.1) Å", "barrier_eV": {"r²SCAN": 1.7, "HSE06": 1.7, "PBEsol": 1.69}, "migration_dipole_eV": {"r²SCAN": [2.7, 2.7, 2.7, 3.5, -3.5, 3.5], "HSE06": [2.7, 2.7, 2.7, 3.8, -3.8, 3.8], "PBEsol": [2.4, 2.4, 2.4, 3.3, -3.3, 3.3]}, "migration_volume_Å3": {"r²SCAN": 1.9, "HSE06": 1.9, "PBEsol": 1.8}, "slopes_of_the_barrier": {"meV_per_%_of_biaxial_strain": {"(0 0 1), (0 1 0), (1 0 0)": {"r²SCAN": -36, "HSE06": -36, "PBEsol": -32}}, "meV_per_%_of_strain_under_uniaxial_stress": {"[1 1 0], [1 0 -1], [0 1 1]": {"r²SCAN": -52, "HSE06": -55, "PBEsol": -48}, "[1 -1 0], [0 1 -1], [1 0 1]": {"r²SCAN": 13, "HSE06": 17, "PBEsol": 14}}}, "classical_rates_with_an_assumed_prefactor_of_1e13_per_s": {"at_400_°C": {"log10_of_hops_per_s": {"r²SCAN": 0.2, "HSE06": 0.3, "PBEsol": 0.3}, "factor_at_1_GPa_of_pressure": {"r²SCAN": 0.81, "HSE06": 0.82, "PBEsol": 0.83}, "range_of_the_methods_in_decades": 0.1}, "at_1000_°C": {"log10_of_hops_per_s": {"r²SCAN": 6.3, "HSE06": 6.3, "PBEsol": 6.3}, "factor_at_1_GPa_of_pressure": {"r²SCAN": 0.9, "HSE06": 0.9, "PBEsol": 0.9}, "range_of_the_methods_in_decades": 0.0}}}, "agreement_of_the_methods": "Each of the defect's volumes and slopes has 3 methods. Of the 8 that aren't close to zero, they agree on every sign, and their range is a median 6% of the largest size.", "series_in_r²SCAN": {"hydrostatic_pressure": {"volume_change_%": [-1.5, 0.0, 1.5], "pressure_GPa": [3.5, 0.0, -3.29], "lowest_form": {"mean_distance_from_Cu_to_its_4_nearest_C_Å": [1.959, 1.968, 1.977]}, "saddle": {"mean_distance_from_Cu_to_its_3_nearest_C_Å": [1.997, 2.022, 2.046]}, "barrier_eV": [1.746, 1.704, 1.665]}, "biaxial_strain_on_(0 0 1)_unless_another_is_named": {"strain_%": [-2.0, -1.0, 0.0, 1.0, 2.0], "stress_GPa": [-9.86, -4.76, 0.0, 4.44, 8.59], "volume_change_per_unit_strain": 1.35, "lowest_form": {"mean_distance_from_Cu_to_its_4_nearest_C_Å": [1.952, 1.96, 1.968, 1.976, 1.984]}, "saddle": {"mean_distance_from_Cu_to_its_3_nearest_C_Å": [1.978, 1.999, 2.022, 2.043, 2.066]}, "barrier_eV": [1.77, 1.739, 1.704, 1.666, 1.621]}, "uniaxial_stress_along_[1 1 0]_unless_another_is_named": {"strain_%": [-1.0, 0.0, 1.0], "stress_GPa": [-5.02, 0.0, 4.75], "volume_change_per_unit_strain": 0.72, "lowest_form": {"mean_distance_from_Cu_to_its_4_nearest_C_Å": [1.964, 1.968, 1.973]}, "saddle": {"direction": ["[1 -1 0]", null, "[1 1 0]"], "mean_distance_from_Cu_to_its_3_nearest_C_Å": [2.018, 2.022, 2.042]}, "barrier_eV": [1.688, 1.704, 1.655]}}, "run_times": ["r²SCAN relaxation and search for lower states of the perfect supercell, in the DFT code (256 atoms): 128 s on 8 vCPUs (AMD EPYC).", "r²SCAN relaxation and search for lower states, in the DFT code (257 atoms): 173 s on 8 vCPUs (AMD EPYC).", "r²SCAN relaxations and searches for lower states under strain of the perfect supercell, in the DFT code, 4 runs (256 atoms): 185 to 391 s each on 8 vCPUs (AMD EPYC).", "r²SCAN relaxations and searches for lower states under strain, in the DFT code (257 atoms): 1,101 s on 8 vCPUs (AMD EPYC).", "r²SCAN saddle search and search for lower states, in the DFT code (257 atoms): 601 s on 8 vCPUs (AMD EPYC).", "r²SCAN saddle searches and searches for lower states under strain, in the DFT code (257 atoms): 1,237 s on 8 vCPUs (AMD EPYC).", "HSE06 relaxation and search for lower states of the perfect supercell, in the DFT code (256 atoms): 32 s on one H200.", "HSE06 relaxation and search for lower states, in the DFT code (257 atoms): 26 s on one H200.", "HSE06 saddle search and search for lower states, in the DFT code (257 atoms): 47 s on one H200.", "PBEsol relaxation and search for lower states of the perfect supercell, in the DFT code (256 atoms): 73 s on 8 vCPUs (AMD EPYC).", "PBEsol relaxation and search for lower states, in the DFT code (257 atoms): 82 s on 8 vCPUs (AMD EPYC).", "PBEsol saddle search and search for lower states, in the DFT code (257 atoms): 130 s on 8 vCPUs (AMD EPYC)."]}